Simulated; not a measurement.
{"formula": "AuSn2Se", "space_group": "R-3m", "property": "electric field gradients and quadrupole couplings", "method": {"name": "r²SCAN+rVV10", "program": "dft", "known_error": "These runs use's own PAW data, which differ from the ground state's."}, "notes": ["The gradients are for atoms at rest. Vzz is the tensor's principal value of largest size. A coupling is the size of eQVzz/h, for the isotope's tabulated quadrupole moment Q (Stone, IAEA, INDC(NDS)-0833, 2021).", "Spin–orbit coupling is left out, which can move the gradients at and beside Au and Sn. In our tests it moved some heavy elements' by next to nothing, and Bi's in Bi₂Se₃ by over half."], "caution": "Some of these results are doubtful; see the notes after them.", "structure": {"cell": {"a": 3.92, "c": 21.503}, "sites": [["Au", "3a", 0, 0, 0], ["Sn", "6c", 0, 0, 0.2547], ["Se", "3b", 0, 0, 0.5]], "relaxed_in": "r²SCAN+rVV10", "starting_structure": "a calculated one from the Alexandria database"}, "values": {"sites": {"Au": {"Vzz_1e21_V_per_m2": -16.3, "asymmetry": 0.0, "Vzz_axis": "along c", "isotope": "197Au", "quadrupole_coupling_size_MHz": 216, "highest_NQR_line_MHz": 108}, "Sn": {"Vzz_1e21_V_per_m2": 1.56, "asymmetry": 0.0}, "Se": {"Vzz_1e21_V_per_m2": 2.8, "asymmetry": 0.0}}}, "ground_state": {"method": "r²SCAN+rVV10", "program": "dft", "energy_above_hull_meV_per_atom": 69, "magnetic_order": "none"}, "notes_on_the_results": {"notes": ["By Löwdin's projections in the DFT code, Au's d orbitals hold 9.62 electrons, and dxy + dx²−y² − (dxz + dyz)/2 − dz² is +0.03, with z along the axis of Vzz. These counts move charge from anions to cations, so they compare only between sites with like neighbours, and to about 0.03 electron. A positive imbalance makes Vzz more positive, but uneven p orbitals, which aren't counted, often outweigh it.", "The gradient at Au is less sure than the known error says. Those of linear gold(I) were 11 to 38% too small, and those of square-planar gold(III) up to 1.9 mm/s off, most of all where the measured one is near zero.", "At Sn and Se, a coarser mesh of k-points may change the gradient by up to a quarter, or by 0.04 × 10²¹ V/m² where it is small."]}, "run_times": {"this_property": ["r²SCAN+rVV10 single point with electric field gradients (4 atoms, 13,500 k-points): 3.5 min on 4 vCPUs (Intel Xeon).", "r²SCAN+rVV10 single point with electric field gradients on a coarser k-mesh as a check (4 atoms, 4,624 k-points): 82 s on 4 vCPUs (Intel Xeon).", "r²SCAN+rVV10 single point (4 atoms, 2,704 k-points): 33 s on 4 vCPUs (AMD EPYC).", "Together these used 22 vCPU-minutes."]}}